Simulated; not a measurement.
{"formula": "Tl2CrBr4", "space_group": "I4/mmm", "property": "plasma frequency and Fermi velocity", "method": {"name": "r²SCAN+U+rVV10 (U = 1 eV on Cr)", "program": "The DFT code and BoltzTraP2 26.3.1", "known_error": "In our tests on 28 metals, its plasma frequencies missed the measured ones by 13% in the median and were mostly too high, most of all in the magnets Fe and FeSn, at 1.7 and 2.6 times the measured."}, "notes": ["BoltzTraP2 interpolated the bands from 244 irreducible k-points. The sums over the Fermi surface are at 300 K, without spin–orbit coupling. The plasma frequency is Drude's, unscreened. All electrons are taken to have one mean free path λ, which isn't calculated. Correlations that make electrons heavier are left out.", "These figures depend on the U, and this method can leave a real Mott insulator metallic.", "These are the figures of the magnetic order that is given, and can change much with that order.", "The remaining notes are on the crystal's structure and ground state.", "r²SCAN+U+rVV10 can choose the wrong magnetic order, or give one to a crystal that really has none."], "caution": "Some of these results are doubtful; see the notes after them.", "values": {"plasma_frequency_eV": 1.71, "rms_fermi_velocity_1e5_m_per_s": 5.81, "resistivity_times_mean_free_path_1e-16_ohm_m2": 101, "lowest_plasma_frequency_eV": 0.12, "highest_plasma_frequency_eV": 2.1, "resistivity_times_mean_free_path_along_best_axis_1e-16_ohm_m2": 67.3, "resistivity_times_mean_free_path_along_worst_axis_1e-16_ohm_m2": null, "spin_polarisation_of_current_percent": 100}, "structure": {"cell": {"a": 5.227, "c": 16.082}, "sites": [["Tl", "4e", 0, 0, 0.3621], ["Cr", "2a", 0, 0, 0], ["Br", "4c", 0, 0.5, 0], ["Br", "4e", 0, 0, 0.1608]], "relaxed_in": "r²SCAN+U+rVV10 (U = 1 eV on Cr)", "starting_structure": "a calculated one from the Alexandria database"}, "ground_state": {"method": "r²SCAN+U+rVV10", "program": "dft", "energy_above_hull_meV_per_atom": 36, "magnetic_order": "ferromagnetic", "kind_of_order_is_decided_in_this_method": false}, "notes_on_the_results": {"notes": ["The plasma frequency is 2.10 eV in the ab plane and 0.12 along c, with a root mean square of 1.71.", "The resistivity times λ is 67.3 × 10⁻¹⁶ Ω m² in the ab plane and 16000 along c, with a harmonic mean of 101. A product of over 999 isn't given as a value, since it is only rough, and the k-mesh's noise can make it far too low.", "The mean plasma frequency is 1.71 eV for the majority spin and 0.00 eV for the minority spin, which add in squares. In these sums the two spins have 0.10 and 0.00 states per eV and atom. With one relaxation time, the current's spin polarisation is 100%, in favour of the majority spin.", "A plasma frequency under 0.2 eV may be mostly the k-mesh's noise.", "The remaining notes are on the crystal's structure and ground state.", "The magnetic order is undecided, since the lowest states are too close to rank with confidence.", "The Cr ions lie on a symmetry axis and, by a rough count from the net moment, may have their d level partly filled, and no run started from a Jahn–Teller distortion that alternates from ion to ion. So r²SCAN+U+rVV10 could have missed a gap that needs such a distortion, or an order of the orbitals or charges.", "The crystal comes out as a metal with its U, which suits insulators: a U favours moments, and an order of charges or orbitals that would open a gap can be missed."]}, "run_times": {"this_property": ["r²SCAN+U+rVV10 single point with band energies, 5 runs (7 atoms, 392 k-points, spin-polarised): from 14 s (bands at 100 k-points) to 35 s (bands at 320 k-points) on 16 vCPUs (Intel Xeon), summing to 1.7 min.", "BoltzTraP2, band interpolation and Boltzmann transport, 3 runs (7 atoms, 2 bands): from 2 s (100 irreducible k-points) to 4 s (244 irreducible k-points) on 4 vCPUs (AMD EPYC), summing to 9 s.", "Together these used 28 vCPU-minutes."]}}